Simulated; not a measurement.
{"formula": "Sr3SmRhO6", "space_group": "R-3c", "property": "a calculation that gave no result", "of": {"calculation": "a search for hops in a learned potential", "settings": {"ion": "O", "by": "interstitial"}}, "method": {"name": "a search for hops in a learned potential, for the crystal as relaxed in r²SCAN", "program": "UPET 0.3.1, and our DFT code"}, "notes": ["The remaining notes are on the crystal's structure and ground state.", "Sm is calculated as trivalent, with its 4f electrons held in the core, so their moment and levels are left out. Its PAW file is pslibrary's, regenerated with an added f projector that was set by agreement with VASP.", "Sm's empty 4f level may really lie below the conduction band, and narrow the gap.", "The gap in r²SCAN is usually too narrow, unless a real 4f level lies inside it."], "structure": {"cell": {"a": 9.808, "c": 11.466}, "sites": [["Sr", "18e", 0.3698, 0, 0.25], ["Sm", "6a", 0, 0, 0.25], ["Rh", "6b", 0, 0, 0], ["O", "36f", 0.0235, 0.1816, 0.3908]], "relaxed_in": "r²SCAN", "starting_structure": "a calculated one from the Materials Project"}, "ground_state": {"method": "r²SCAN", "program": "our DFT code", "energy_above_hull_meV_per_atom": 0, "magnetic_order_without_4f_moments": "none"}, "notes_on_the_results": {"notes": ["No barrier is given for interstitial O, since the search in the learned potential failed to reach the saddle of a hop that may decide the barrier. So DFT had no sound path to calculate. The search ran in the learned potential PET-OMat, in a supercell of 66 atoms that repeats every 9.8 Å, with the crystal's lattice held. The interstitial and its saddles were then relaxed again in a cell of 198 atoms (15.1 Å), whose energies are given. The potential has no notion of charge. The interstitial can rest in several forms. Form A is at (0.28, 0.11, 0.14), with 1 O at 1.50 Å. Form B, which is 0.15 eV lower, is at (0.18, 0.24, 0.25), with 1 Sm at 2.12 Å, 3 Sr at 2.26 to 2.46 Å and 3 O at 2.39 to 2.70 Å. Form C, which is 0.35 eV higher, is at (0.17, 0.44, 0.00), with 1 O at 1.46 Å. Energies are counted from the interstitial's lowest form. The interstitial's lowest hops are one from form B to form B, of 1.02 Å, with its saddle at 0.05 eV; one from form B to form B, of 3.06 Å along ⟨1 −1 0⟩, at 0.83 eV; one from form B to form B, in which 2 atoms move together, by 2.41 and 2.10 Å, at 1.29 eV; one from form B to form C, in which 2 atoms move together, by 2.86 and 2.41 Å, at 1.29 eV; one from form A to form C, in which 2 atoms move together, by 1.03 and 1.00 Å, at 1.29 eV. Of 80 candidate hops, 20 were followed to a saddle. The search dropped 29 of the 80 beforehand, for lying over about 5 eV halfway or for sliding to another resting place. As the potential relaxes them, without DFT, the hops that it followed to a saddle cross the crystal in all three directions at 1.29 eV, which is at best an upper limit. That figure doesn't count as a value. Halfway along, and roughly relaxed by the potential in the smaller cell, 2 hops whose saddles weren't reached lie at 0.54 eV and 0.61 eV. The search broke down there, so that is no result. Their bands had their highest images at 8.94 eV and 10.16 eV when given up, which is no result either. Every barrier, place, length and energy here, but the perfect crystal's, comes from structures that the learned potential relaxed and DFT didn't. Fixed settings of the search for hops, unless a run says otherwise: BFGS relaxes the defect's forms to 0.015 eV/Å or for 150 steps, whichever comes first. Each hop is first relaxed halfway along, in up to 5 of the roomiest ways past the atoms in between. Only hops that may bear on a barrier, and a few more, get a band, by one of those ways. Another way gets one only if its middle lies below that band's top, so a lower way can be missed. A band starts with 5 to 9 images between its ends, and has springs of 1 eV/Å² and the improved tangent. FIRE moves it to 0.3 eV/Å or for 25 steps, and then, with its top image climbing and looser limits for the others, to 0.04 eV/Å or for 80 steps. A band that passes a resting place is split there. A top image that hasn't settled is then moved on its own, by BFGS. A hop is given up if its ends relax to other places, if over 0.12 eV/Å is left on its top image, or if an atom jumps over 2.2 Å between images. In a larger cell BFGS relaxes each form and saddle to 0.01 eV/Å or for 110 steps, with a saddle kept from moving along its unstable mode, or along its band if none is found. It counts as lost there if its fastest atom's distance to one of its 4 nearest neighbours changes by over 0.3 Å. Any band still running 120 minutes into the search is stopped, and so is any relaxation at 180 minutes. Fixed settings of the denser bands in PET-OMat: up to 12 hops that still have no saddle, and may decide the easiest path or the barrier that was asked for, get such bands from two starts, and keep the lower. Those have 7 to 35 images between their ends, whatever number the run has set, and springs of 5 eV/Å². FIRE moves them whole for up to 250 steps, and only then do their top images climb, by BFGS. They are given up 220 minutes into the search, and in this potential the search's other two limits on time are 180 minutes longer than usual. Within one search, any second potential only recalculates the energies, with no atom moved, and its figures aren't given here."]}, "run_times": {"this_calculation": ["The learned potential PET-OMat, relaxations and nudged elastic bands for an interstitial's hops, then single points of the smaller cell in MACE-MPA-0 (67 atoms, at least 20 paths, minima and saddles relaxed again with 199 atoms): 4.6 h on 16 vCPUs (AMD EPYC)."]}}